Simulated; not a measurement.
{"formula": "TlVCl4", "space_group": "I4_1/amd", "property": "orbital make-up of the electronic states", "method": {"name": "r²SCAN+U+rVV10 (U = 1 eV on V), with Löwdin's projections of the states", "program": "our DFT code", "known_error": "In our tests on eleven compounds of Cr to Ni, VASP's U, which acts on other orbitals than our DFT code's, gave the d states 1 to 9 points more of the valence edge, in one made the lowest empty state another band's, and moved the d states' centre up by up to 0.4 eV and the anion's p down by up to 0.6 in the five where those were compared, while another choice of orbitals often changes a share by 10 to 60% of itself."}, "notes": ["Our DFT code projects the states on free atoms' orbitals, made orthogonal by Löwdin's method, and our own script averages over energy, so counts and shares are approximate.", "A shell's centre is the mean energy of the middle 80% of its filled states, over all its element's atoms, and its marks are the means around their 10% and 90% points. Its count includes its share of the bonds, so a formally empty shell has one too.", "Energies are from the valence-band top, and states are counted down to −17 eV. A shell may have gaps between its marks, so its centre is a mean and needn't be a level. Weight in a distant band can pull a mark far out, and the centre too.", "The U lowers the filled states of the shell that it acts on and raises the empty ones, so these figures depend on its size.", "The shares of the highest filled and the lowest empty state are means over any states that are degenerate with them. Those within 0.3 eV can differ, since a flatter band nearby can outweigh that state.", "The rest of the states lies in shells that aren't named, such as most elements' outer s, or in no orbital, as between the atoms. Most metals' empty p shells aren't projected on, so their neighbours' counts and shares take in part of that weight.", "These states are calculated without spin–orbit coupling, which would split Tl 6p.", "The remaining notes are on the crystal's structure and ground state.", "In our tests on five chlorides and bromides, the gap in r²SCAN with a U was up to 1.5 eV too narrow.", "r²SCAN+U+rVV10 can choose the wrong magnetic order, or give one to a crystal that really has none."], "caution": "The crystal's structure or ground state is in some doubt; see the notes after the results.", "values": {"filled_shells": {"Tl 6s": {"electrons_per_atom": 2.0, "centre_eV": -3.59, "lower_mark_eV": -5.3, "upper_mark_eV": -1.5}, "Tl 6p": {"electrons_per_atom": 0.7, "centre_eV": null, "lower_mark_eV": null, "upper_mark_eV": -2.2}, "V 3d": {"electrons_per_atom": 3.4, "centre_eV": -2.23, "lower_mark_eV": -5.0, "upper_mark_eV": -0.2}, "Cl 3p": {"electrons_per_atom": 5.4, "centre_eV": -2.9, "lower_mark_eV": -4.2, "upper_mark_eV": -1.8}}, "shares_within_0.3_eV_of_the_valence_band_top_percent": {"V 3d": 58, "Cl 3p": 37, "Tl 6s": 3, "Tl 6p": 1, "the rest": 1}, "shares_within_0.3_eV_of_the_conduction_band_bottom_percent": {"V 3d": 73, "Cl 3p": 19, "Tl 6p": 2, "the rest": 5}, "shares_of_the_highest_filled_state_percent": {"V 3d": 51, "Cl 3p": 41, "Tl 6s": 7, "the rest": 1}, "shares_of_the_lowest_empty_state_percent": {"V 3d": 71, "Cl 3p": 15, "Tl 6p": 7, "the rest": 7}}, "structure": {"origin_choice": 2, "cell": {"a": 9.773, "c": 8.25}, "sites": [["Tl", "4a", 0, 0.75, 0.125], ["V", "4b", 0, 0.25, 0.375], ["Cl", "16h", 0, 0.0687, 0.2096]], "relaxed_in": "r²SCAN+U+rVV10 (U = 1 eV on V)", "starting_structure": "a calculated one from the Alexandria database"}, "ground_state": {"method": "r²SCAN+U+rVV10", "program": "our DFT code", "energy_above_hull_meV_per_atom": 122, "magnetic_order": "antiferromagnetic", "kind_of_order_is_decided_in_this_method": false}, "notes_on_the_results": {"notes": ["Part of Tl 6p lies far down, among the s bands, which pull its lower mark down to −15.2 eV, and can pull its centre too, which comes out at −6.25 eV, so neither is given as a value.", "The remaining notes are on the crystal's structure and ground state.", "The magnetic order is undecided, since the lowest states are too close to rank with confidence.", "The gap depends on the order: in r²SCAN+U+rVV10 and on the same k-points, another state, with a net moment of 2.0 μB per formula unit, has a gap that is 0.25 eV narrower.", "The electrons with a U may settle in several states, and this is the lowest that a search found in this cell."]}, "run_times": {"this_property": ["Our DFT code, r²SCAN+U+rVV10 single point with density of states (12 atoms, 4×4×4 k-mesh, 9×9×9 k-mesh for the density of states, spin-polarised): 90 s on 16 vCPUs (Intel Xeon)."]}}